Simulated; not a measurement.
{"formula": "La3MgAlTe7", "space_group": "P6_3", "property": "band gap under pressure", "method": {"name": "r²SCAN+rVV10, from cells of slightly less and more volume with the shape and atoms relaxed, at 0 K", "program": "dft", "known_error": "In our tests of r²SCAN on nine mostly stiff crystals without moments, the gap's dE/d ln V was on average 1.0 eV from the measured one and its dE/dP 7 meV per GPa, though a soft crystal's error per GPa can be many times that."}, "notes": ["The slopes leave out spin–orbit coupling, which can change them.", "The remaining notes are on the crystal's structure and ground state.", "The gap in r²SCAN+rVV10 is typically 20 to 30% too narrow, by our tests.", "With spin–orbit coupling a gap in r²SCAN+rVV10 is usually too narrow, so it needn't be nearer the real one than the gap without."], "caution": "Some of these results are doubtful; see the notes after them.", "structure": {"cell": {"a": 11.243, "c": 6.983}, "sites": [["La", "6c", 0.1565, 0.3762, 0], ["Mg", "2a", 0, 0, 0.3038], ["Al", "2b", "1/3", "2/3", 0.4111], ["Te", "2b", "1/3", "2/3", 0.7827], ["Te", "6c", 0.1051, 0.2469, 0.5631], ["Te", "6c", 0.0862, 0.565, 0.2707]], "relaxed_in": "r²SCAN+rVV10", "starting_structure": "a guess, made by putting other elements into another crystal's structure, and relaxing or resizing it with learned potentials"}, "values": {"gap_slope_with_pressure_meV_per_GPa": null, "gap_slope_with_log_volume_eV": null, "least_direct_gap_slope_with_log_volume_eV": 0.38, "hydrostatic_bulk_modulus_GPa": 39.9}, "ground_state": {"method": "r²SCAN+rVV10", "program": "dft", "energy_above_hull_meV_per_atom": 0, "band_gap_eV": 1.73, "band_gap_with_spin_orbit_eV": 1.46, "magnetic_order": "none"}, "notes_on_the_results": {"notes": ["With 2% less and more volume (steps of 0.02 in ln V), and the shape and atoms relaxed, the pressure changes by +0.83 and −0.77 GPa, which is a bulk modulus of 39.9 GPa. Each 1% of volume changes a by 0.25% and c by 0.50%.", "The r²SCAN+rVV10 gap changes by −65 meV when squeezed and by +28 meV when stretched. Those make no single slope. The squeezed side alone gives a dE/d ln V of 3.25 eV and the stretched side 1.40, and neither counts as a result.", "The least direct gap changes by −9 meV when squeezed and by +6 meV when stretched, so its dE/d ln V is 0.38 eV and its dE/dP is −9.5 meV per GPa.", "A slope of under 1 eV in the volume is within the method's error, so even its sign is unsure.", "The remaining notes are on the crystal's structure and ground state.", "The ground state's band edges weren't searched for again with spin–orbit coupling, so its gap with that may be too wide."]}, "run_times": {"this_property": ["r²SCAN+rVV10 relaxation in a fixed cell, 7 runs (24 atoms, 96 k-points): from 29 s (1 step) to 79 s (5 steps) on 16 vCPUs (AMD EPYC), summing to 5.5 min.", "r²SCAN+rVV10 single point with band energies, 3 runs (24 atoms, 16 k-points): from 35 s (bands at 24 k-points) to 38 s (bands at 34 k-points) on 16 vCPUs (AMD EPYC), summing to 1.9 min.", "Together these used 2.0 vCPU-hours."]}}